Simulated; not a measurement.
{"formula": "CdGaSbS", "space_group": "R3m", "property": "surface energy and band edges", "of": {"face": "(1 0 -1 1)", "terminations": ["Cd, with Sb at 0.49 Å beneath it as cut", "S, with Ga at 0.41 Å beneath it as cut"]}, "method": {"name": "r²SCAN+rVV10 on a slab, with HSE06 for the band edges that are marked so", "program": "dft", "known_error": "We haven't tested such a face's values against measurement."}, "notes": ["The surface stress is rough: in our test on one face of a metal, it went from 0.8 to 1.9 N/m with the mesh and the thickness.", "The cut breaks 6.7 Cd–S (2.60 Å) and 3.4 Ga–Sb (2.60 Å) bonds per nm², for the two new faces together.", "The slab's two sides differ, so its energy and stress are their means, and any pair of numbers is in the order of the terminations.", "The slab is bare and stoichiometric. A learned potential (PET-OMat) chose its cut and starting positions, from which r²SCAN+rVV10 relaxed it, with its middle held. A reconstruction may have been missed.", "The remaining notes are on the crystal's structure and ground state.", "Without spin–orbit coupling, a narrow gap in r²SCAN+rVV10 of a compound of Sb, Te, Hg or Tl can be too wide as well as too narrow.", "With spin–orbit coupling a gap in r²SCAN+rVV10 is usually too narrow, so it needn't be nearer the real one than the gap without."], "caution": "Some of these results are doubtful; see the notes after them.", "structure": {"cell": {"a": 4.239, "c": 20.65}, "sites": [["Cd", "3a", 0, 0, 0], ["Ga", "3a", 0, 0, 0.489], ["Sb", "3a", 0, 0, 0.8655], ["S", "3a", 0, 0, 0.3762]], "relaxed_in": "r²SCAN+rVV10", "starting_structure": "a calculated one, made by putting other elements into a structure from the Materials Project or the Crystallography Open Database and relaxing it with the learned potential PET-OMat", "slab": {"atoms": 24, "thickness_A": 21.7, "surface_cell": {"a": 4.24, "b": 7.31, "gamma": 106.9}}}, "values": {"mean_surface_energy_J_per_m2": 0.77, "ionisation_energy_eV": null, "electron_affinity_eV": null, "mean_tensile_surface_stress_averaged_over_directions_N_per_m": -0.1, "outer_atoms_move_out_from_slab_middle_A": [{"Cd": -1.11}, {"S": 0.03}]}, "ground_state": {"method": "r²SCAN+rVV10", "program": "dft", "energy_above_hull_meV_per_atom": 14, "magnetic_order": "none"}, "notes_on_the_results": {"notes": ["Once relaxed, the slab seems to have an electric field inside, which tilts its levels from one face to the other. So its levels are unreliable, and aren't given as values.", "Relaxing moves Cd atoms by up to 1.3 Å, so the values are of a face that has rearranged, and may no longer end as it was cut.", "The slab has next to no gap, because its faces have states of their own or charge passes between them. Moments or a larger reconstruction could open a gap and lower the energy.", "The values leave out spin–orbit coupling, which takes the crystal's gap from 0.52 to 0.32 eV, and can move both band edges."]}, "run_times": {"this_property": ["The learned potential PET-OMat, first guess at the structure, which DFT may not use (4 atoms): 9 s on 4 vCPUs (AMD EPYC).", "The learned potential PET-OMat, screening and relaxations of candidate slabs, 4 runs (at most 128 atoms): from 42 s (1 face) to 2.6 min (12 faces) on 16 vCPUs (AMD EPYC), summing to 5.0 min.", "r²SCAN+rVV10 relaxation in a fixed cell, 8 runs (cell with vacuum): from 36 s (16 atoms, 36 k-points, 6 steps) to 2.7 min (80 atoms, 6 k-points, 6 steps) on 16 vCPUs (AMD EPYC), summing to 9.7 min.", "r²SCAN+rVV10 relaxation in a fixed cell (28 atoms, 12 k-points, cell with vacuum, 5 steps): 2.1 min on 4 vCPUs (Intel Xeon 6975P-C).", "r²SCAN+rVV10 single point, 20 runs: from 17 s (8 atoms, 224 k-points) to 4.9 min (80 atoms, 39 k-points, cell with vacuum) on 16 vCPUs (AMD EPYC), summing to 29 min.", "r²SCAN+rVV10 single point, 7 runs: from 7 s (4 atoms, 256 k-points) to 2.3 min (28 atoms, 21 k-points, cell with vacuum) on 4 vCPUs, summing to 5.7 min.", "r²SCAN+rVV10 single point with band energies, 4 runs (cell with vacuum): from 63 s (40 atoms, 16 k-points, bands at 20 k-points) to 5.8 min (80 atoms, 14 k-points, bands at 15 k-points) on 16 vCPUs (AMD EPYC), summing to 11 min.", "r²SCAN+rVV10 single point with band energies (4 atoms, 196 k-points, bands at 1 k-point): 7 s on 4 vCPUs (AMD EPYC).", "HSE06 single point with band energies (4 atoms, 196 k-points, bands at 1 k-point): 20 s on 16 vCPUs (AMD EPYC).", "HSE06 single point, 3 runs (cell with vacuum): from 9.8 min (16 atoms, 15 k-points) to 13 min (28 atoms, 8 k-points) on 16 vCPUs (AMD EPYC), summing to 34 min.", "HSE06 single point (56 atoms, 4 k-points, cell with vacuum): 51 min on 32 vCPUs (AMD EPYC).", "Together these used 52 vCPU-hours.", "These runs were for 5 cuts of its faces together."]}}